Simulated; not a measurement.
{"kind": "the pinning of a ferroelectric domain wall by a point defect", "material": "ZrO₂", "phase": "the polar orthorhombic phase (Pca2₁), with its long axis a, its polar and spacer layers of oxygen stacked along b, and its polar axis c. Its non-polar parent is taken as the cubic fluorite", "condition": "on its own relaxed lattice", "wall": "180° wall on (100), with the tetragonal pattern reversed and the polar layers in register", "domains": "B is A under the operation (a,b,−c) about a cation's site of the cubic fluorite. The tetragonal pattern is the oxygen columns' alternating shift along a.", "route": "As the wall moves, the threefold oxygens pass through the cations' plane, into the next tetrahedron along c.", "defect": "Gd in place of Zr, with a charge of −1", "site": "at (0, 0, 0) of the non-polar parent's cell", "method": "Plane-wave PAW DFT at 0 K, with no applied field and no zero-point energy, in our DFT code, whose builds are named with the runs below. The main method is r²SCAN+rVV10, on whose forces the structures were relaxed. The periodic cell has 192 sites and two walls, and is 42 Å long. Its vectors are held at the clean cell's, midway through a step. The defect repeats every 7.2 Å along the wall, one to 51 Å², and every energy is for that area. A uniform background balances its charge, with no correction. Its images make a charged sheet, whose field can attract a wall that is more polarisable than a domain. One wall was put at 6 places, 2.6 Å apart. At each, the defect began on its own site, wherever the switching had carried that, and its diffusion wasn't searched. Deep in a domain the defect lies 11.9 Å or more from either wall. Each time DFT relaxed it, the learned potential PET-MAD then relaxed 11 shaken copies, and DFT tried the lowest other forms that it found, and those from the wall's other places, if any. PET-MAD also relaxed up to 12 starts each time with one nearby oxygen moved by about 1 Å. DFT tried up to three low forms from those, and any like forms from the other places, short of a hop, which lowered none of the structures. A wall's stated distance leaves out any slide or lean of under a fifth of a step. At its lowest place, the host's moves and any empty site count from a clean cell whose wall lies only about there, which can shift them by 0.1 Å or more. A climbing elastic band joins each place to the next. It began on the clean wall's path, and on another too where PET-MAD found a lower one from other orders of the moving rows. The values in r²SCAN, PBEsol, LDA and HSE06 are single points on the main method's structures, stretched to each one's own lattice, which tend to agree better than separate relaxations would. Our DFT code's energies are on a shifted 2×2×1 k-mesh, at a cutoff of 540 eV (510 in HSE06). Its search for lower electronic states was on for each of those points, which were closed shells, without spin. Gd's 4f shell is held in the core, as in a 3+ ion.", "numerical_checks": "For 55 cases in AlN, GaN and ZnO, a cell of 1.5 or 2 times the area, with longer columns, changed 54 bindings by 0.012 eV on average (7% of their mean size, and 0.15 eV at most, though some under 0.04 eV rose by half or more), and one by 0.22 eV, or 46% (GaN's N vacancy with a charge of +3, which took another form in the wider cell). But the barrier through the defect, less the clean wall's, fell in 46 of the 47 that have one, on average by about 100% of its mean size, and in nine enough to change its sign. For three defects in PbTiO₃, at 2.25 times the area, those two changes were 27% and 87%. For six at HfO₂'s Pbca wall, at twice the area, they were 7% and 104%, and for a charged vacancy the second changed sign. At another of HfO₂'s (010) walls three bindings fell by 8 to 38%, most for a charged vacancy that had held the wall partway through a step. So barriers, and such bindings, hold only for the cell that is named. Other walls of fluorites, and the niobates, hadn't been compared so. In 16 cases VASP's bindings on the same structures differed by 4% on average. Three times as many shaken copies changed none of 15 defects in AlN, HfO₂ and PbTiO₃ by over 1 meV, but shakes can miss a lower form altogether. Only fluorites can have had such starts, and the method says if they did. ", "series": ["The 180° wall on (100), with the tetragonal pattern reversed and the polar layers in register, moving so that the threefold oxygens pass through the cations' plane, into the next tetrahedron along c, in ZrO₂, on its own relaxed lattice, with a defect at (0, 0, 0) of the non-polar parent's cell, in a supercell of 192 sites, changing the defect", "The 180° wall on (100), with the tetragonal pattern reversed and the polar layers in register, moving so that the threefold oxygens pass through the cations' plane, into the next tetrahedron along c, with Gd in place of a cation, with a charge of −1, at (0, 0, 0) of the non-polar parent's cell, in a supercell of 192 sites, changing the crystal"], "lab_check": "No measured wall energy, barrier or binding energy was found for HfO₂ or ZrO₂, so these values are unchecked. Of the first twelve 180° walls calculated in Hf₀.₅Zr₀.₅O₂, the main method's lowest is the one that is locally Pbca, which is the one that has been imaged (PMC8814215). That is a weak test, since earlier calculations agree. A preprint's line scans find more La at two of HfO₂'s walls than in the domains (arXiv:2603.15041), and our mark, set beforehand, was that La paired with a vacancy binds by over 0.05 eV at more than half of the walls. It does so at four of the six that were calculated, one of them by only 0.07 eV, and the other two give no binding, since the vacancy hops. That too is weak, as it tests only a sign, and our rule for telling a hop was settled after those runs.", "frame": "The wall lies in the xy plane, with the domain A above it and B below, and a step moves it upwards, so that B grows. From the non-polar parent, A's cations are shifted against its anions towards +x, and B's towards −x, and at a 90° wall both towards +z as well. A row is a line of atoms along x.", "meanings": "The binding energy is how far the lowest of the wall's places lies below the defect deep in the domain that it prefers. It's about zero or negative for a defect that repels the wall. The highest climb is the largest rise from any place to a later one as the wall passes, where steps beyond those calculated are taken to have the clean barrier.", "binding_energy_eV": {"r²SCAN+rVV10": 0.166, "r²SCAN": 0.163, "PBEsol": 0.147, "LDA": 0.157, "HSE06": 0.17}, "energy_deep_in_B_less_that_deep_in_A_eV": {"r²SCAN+rVV10": 0.001, "r²SCAN": 0.001, "PBEsol": 0.0, "LDA": 0.0, "HSE06": 0.0}, "clean_wall's_barrier_eV": {"r²SCAN+rVV10": 0.077, "r²SCAN": 0.071, "PBEsol": 0.086, "LDA": 0.103, "HSE06": 0.079}, "barrier_of_the_step_through_the_defect_upwards_and_downwards_eV": {"r²SCAN+rVV10": [0.017, 0.187], "r²SCAN": [0.021, 0.199], "PBEsol": [0.022, 0.18], "LDA": [0.02, 0.175], "HSE06": [0.026, 0.218]}, "highest_climb_to_pass_the_defect_upwards_and_downwards_eV": {"r²SCAN+rVV10": [0.275, 0.278], "r²SCAN": [0.268, 0.269], "PBEsol": [0.268, 0.263], "LDA": [0.294, 0.291], "HSE06": [0.285, 0.285]}, "agreement": "The methods agree on the sign of the defect's binding energy to the wall, and span 14% of the largest value. The methods include one that is about zero for the barrier of the step through the defect, as the mean of its two directions, less the clean wall's, and span 111% of the largest value. The methods agree on the sign of the highest climb to pass the defect, in the harder direction, less the clean wall's barrier, and span 12% of the largest value.", "as_the_wall_passes": {"states": ["defect deep in A", "wall 6.6 Å below the defect", "top of band 1", "wall 4.0 Å below the defect", "top of band 2", "wall 1.3 Å below the defect", "top of band 3", "wall 1.3 Å above the defect", "top of band 4", "wall 3.9 Å above the defect", "top of band 5", "wall 6.5 Å above the defect", "defect deep in B"], "energies_eV": {"r²SCAN+rVV10": [0.0, 0.016, 0.112, 0.031, 0.098, 0.003, 0.021, -0.166, 0.108, 0.011, 0.088, -0.01, 0.001], "r²SCAN": [0.0, 0.017, 0.106, 0.034, 0.097, 0.015, 0.036, -0.163, 0.104, 0.015, 0.083, -0.008, 0.001], "PBEsol": [0.0, 0.015, 0.116, 0.032, 0.108, 0.01, 0.032, -0.147, 0.121, 0.013, 0.093, -0.01, 0.0], "LDA": [0.0, 0.014, 0.133, 0.03, 0.123, -0.002, 0.018, -0.158, 0.136, 0.007, 0.106, -0.013, 0.0], "HSE06": [0.0, 0.018, 0.115, 0.04, 0.109, 0.022, 0.048, -0.17, 0.115, 0.016, 0.089, -0.008, 0.0]}}, "in_r²SCAN+rVV10": {"clean_wall_energy_mJ_per_m2": 232, "single_domain": {"lattice_Å": {"a": 5.271, "b": 5.06, "c": 5.083}, "change_of_polarisation_as_the_wall_passes_by_Berry_phases_µC_per_cm2": 132.8}, "deep_in_A": {"Gd in place of Zr": {"distances_to_the_nearest_counter_ions_Å": [2.18, 2.25, 2.3, 2.32, 2.33, 2.36, 2.37, 3.17], "Bader_charge": 2.2}, "furthest_move_of_a_host_atom": "O, by 0.20 Å"}, "deep_in_B": {"Gd in place of Zr": {"distances_to_the_nearest_counter_ions_Å": [2.18, 2.25, 2.3, 2.32, 2.33, 2.36, 2.37, 3.17], "Bader_charge": 2.2}, "furthest_move_of_a_host_atom": "O, by 0.20 Å"}, "at_the_lowest_of_the_wall's_places": {"Gd in place of Zr": {"distances_to_the_nearest_counter_ions_Å": [2.18, 2.23, 2.25, 2.33, 2.36, 2.42, 2.64, 2.82], "Bader_charge": 2.2}, "furthest_move_of_a_host_atom": "O, by 0.24 Å"}}, "from_the_last_filled_level_to_the_first_empty_one_on_the_k-mesh_deep_in_A_deep_in_B_and_at_the_lowest_place_eV": {"about": "The charged sheet bends the bands across this cell, which can narrow these by 1 eV or more, and in a squat cell its images can widen them. So they're neither the crystal's gap nor a lone defect's level.", "r²SCAN+rVV10": [4.03, 4.01, 3.75], "HSE06": [5.09, 5.07, 4.79], "with_the_walls_and_no_defect": {"r²SCAN+rVV10": 4.28, "HSE06": 5.4}}, "structure_in_r²SCAN+rVV10": {"about": "The atoms within 3.9 Å of the defect at the lowest of the wall's places, in Å from it.", "atoms": ["Gd 0.000 0.000 0.000", "O -0.552 -1.972 -0.749", "O 1.315 1.027 -1.481", "O 0.364 -0.848 2.051", "O -1.365 1.397 1.279", "O -1.313 1.126 -1.610", "O 1.261 1.654 1.238", "O 2.454 -0.835 0.487", "O -2.667 -0.801 0.450", "O 1.873 -1.697 -2.053", "Zr 2.370 0.057 2.347", "O -0.418 3.287 -0.732", "Zr -2.497 2.385 -0.286", "Zr 2.563 2.372 -0.302", "Zr 0.061 2.395 -2.600", "Zr -2.710 0.070 2.325", "Zr -0.114 2.403 2.663", "O -0.621 -0.944 -3.417", "Zr -2.519 -2.688 -0.302", "Zr 2.585 -2.675 -0.286", "Zr 0.002 -2.723 -2.565", "Zr -0.122 -2.658 2.672", "O 1.206 -3.460 1.162", "Zr 2.524 0.024 -2.924", "Zr -2.523 0.046 -2.929"]}, "run_times": ["r²SCAN+rVV10 relaxation of the unit cell in our DFT code, with starts or steps proposed by the learned potential PET-MAD, and its Berry phases (12 atoms): 42 s on 8 vCPUs (AMD EPYC).", "r²SCAN+rVV10 relaxations and elastic bands of a clean wall in our DFT code, with starts or steps proposed by the learned potential PET-MAD and a rough term for long-range fields (96 atoms): 1,912 s on 16 vCPUs (Intel Xeon).", "r²SCAN+rVV10 single points in our DFT code, with a search for lower electronic states, 3 runs (96 to 192 atoms): 589 to 1,986 s each on 16 vCPUs (Intel Xeon).", "r²SCAN+rVV10 relaxations and elastic bands of the clean wall in the defect's cell, in our DFT code, with starts or steps proposed by the learned potential PET-MAD (192 atoms): 2,374 s on 32 vCPUs (AMD EPYC).", "r²SCAN+rVV10 relaxations of the defect with the wall at one place, in our DFT code, with starts or steps proposed by the learned potential PET-MAD, 8 runs (192 atoms): 228 to 526 s each on 16 vCPUs (AMD EPYC, Intel Xeon).", "r²SCAN+rVV10 relaxations in our DFT code, where the defect's forms at the wall's places differed, from each other's: 6 s on 16 vCPUs (AMD EPYC).", "a search by the learned potential PET-MAD for forms of the defect with one anion moved far, and r²SCAN+rVV10 relaxations in our DFT code of any low ones, 8 runs (192 atoms): 99 to 237 s each on 16 vCPUs (AMD EPYC, Intel Xeon).", "r²SCAN+rVV10 elastic bands of one step of the wall, in our DFT code, with starts or steps proposed by the learned potential PET-MAD, 5 runs (192 atoms): 952 to 1,842 s each on 16 vCPUs (AMD EPYC, Intel Xeon).", "r²SCAN relaxation of the unit cell in our DFT code, with starts or steps proposed by the learned potential PET-MAD, and its Berry phases (12 atoms): 49 s on 8 vCPUs (AMD EPYC).", "r²SCAN single points in our DFT code, with a search for lower electronic states, 2 runs (192 atoms): 1,275 to 2,996 s each on 16 vCPUs (Intel Xeon).", "PBEsol relaxation of the unit cell in our DFT code, with starts or steps proposed by the learned potential PET-MAD, and its Berry phases (12 atoms): 51 s on 8 vCPUs (AMD EPYC).", "PBEsol single points in our DFT code, with a search for lower electronic states, 2 runs (192 atoms): 203 to 1,322 s each on 16 vCPUs (AMD EPYC).", "LDA relaxation of the unit cell in our DFT code, with starts or steps proposed by the learned potential PET-MAD, and its Berry phases (12 atoms): 42 s on 8 vCPUs (AMD EPYC).", "LDA single points in our DFT code, with a search for lower electronic states, 2 runs (192 atoms): 201 to 1,381 s each on 16 vCPUs (AMD EPYC, Intel Xeon).", "HSE06 relaxation of the unit cell in our DFT code, with starts or steps proposed by the learned potential PET-MAD (12 atoms): 51 s on 8 vCPUs (AMD EPYC).", "HSE06 single points in our DFT code, with a search for lower electronic states, 2 runs (192 atoms): 3,836 to 17,145 s each on 32 vCPUs (Intel Xeon)."]}